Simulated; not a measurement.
{"formula": "Ni2HfAl", "space_group": "Fm-3m", "property": "a structure, formation energy and energy above competing phases from up to four learned potentials", "method": {"name": "a look by learned potentials, starting from the crystal as relaxed in r²SCAN", "program": "UPET 0.3.1; MACE 0.3.16; ASE 3.30", "run_in": "the learned potential PET-OMATPES", "as_run": ["Learned potentials relaxed the crystal again, with its symmetry kept, so the structure and all values here come from their relaxations and not from DFT's. They give no moments and no gap. This is PET-OMATPES's structure."], "in_general": "Up to four learned potentials, and not DFT, relax the crystal, its elements and its likeliest competing phases: PET-MAD 1.6 and PET-OMATPES, which learned r²SCAN, and PET-OMat and MACE-MPA-0, which learned PBE. The first that suits it gives the values. None has dispersion or tells magnetic orders apart. For nine in ten dense, nonmagnetic crystals, volume was within 1% of r²SCAN's, and energy above competing phases within 25 meV per atom. ASE relaxes each structure, and our own scripts compare their energies. A gas is taken as a solid, with a fixed correction to r²SCAN's gas in the potentials that learned that functional."}, "notes": ["potential | learned from | space group | volume (Å³ per atom) | formation energy (eV per atom) | height above the lowest mixture (meV per atom) | height above the formula's lowest other listed structure (meV per atom)", "Fixed settings of the potentials' relaxations of a crystal and its competing phases, unless a run says otherwise: BFGS moves the atoms and the cell together, in steps of up to 0.15 Å, until the forces are under 0.003 eV/Å or ten energies in a row lie within 0.04 meV per atom. It stops after 300 steps, or fewer in a cell of over 20 atoms, and has then settled only if its energy moved by under 2 meV per atom in the last fifth of those steps."], "values": {"volume_in_a_learned_potential_at_its_own_relaxed_structure_in_Å³_per_atom": 13.71, "formation_energy_in_a_learned_potential_at_its_own_relaxed_structures_in_eV_per_atom": -0.642, "energy_above_competing_phases_in_a_learned_potential_at_its_own_relaxed_structures_in_meV_per_atom": 15}, "structure": {"cell": {"a": 6.042}, "sites": [["Ni", "8c", 0.25, 0.25, 0.25], ["Hf", "4a", 0, 0, 0], ["Al", "4b", 0.5, 0.5, 0.5]], "relaxed_in": "r²SCAN", "starting_structure": "a calculated one from the Materials Project"}, "notes_on_the_results": {"notes": ["Learned potentials relaxed the crystal again, with its symmetry kept, so the structure and all values here come from their relaxations and not from DFT's. They give no moments and no gap. This is PET-OMATPES's structure.", "Relaxed Ni₂HfAl: space group Fm-3m, 4 atoms in the primitive cell, 13.71 Å³ per atom, 9.78 g/cm³", "{\"group\": \"Fm-3m\", \"cell\": {\"a\": 6.03}, \"sites\": [[\"Ni\", \"8c\", 0.25, 0.25, 0.25], [\"Hf\", \"4a\", 0, 0, 0], [\"Al\", \"4b\", 0.5, 0.5, 0.5]]}", "Neighbours: Ni has 4 Hf at 2.61 Å, 4 Al at 2.61 Å and 6 Ni at 3.02 Å. Hf has 8 Ni at 2.61 Å and 6 Al at 3.02 Å. Al has 8 Ni at 2.61 Å and 6 Hf at 3.02 Å.", "PET-OMATPES | r²SCAN | Fm-3m | 13.71 | −0.642 | −18 | 15", "PET-OMat | PBE | Fm-3m | 13.99 | −0.638 | −30 | 10", "MACE-MPA-0 | PBE | Fm-3m | 14.08 | −0.633 | −18 | 22", "Each potential's energies are on its own scale. It relaxed the elements too, and the listed phases that were likeliest to compete: 14 compounds of other formulas and one other structure of this formula. In PET-OMATPES the energy above these competing phases is 15 meV per atom, which is the height above the lowest other listed structure.", "PET-MAD is left out, since it learned from calculations without spin. Given the above, the following numbers count as no result, and can be far off. PET-MAD gave a volume of 13.71 Å³ per atom, a formation energy of −0.687 eV per atom, a height of −10 meV per atom above the lowest mixture and a height of 36 meV per atom above the formula's lowest other listed structure.", "In PET-OMATPES, the lowest mixture is 50% HfNiAl (from the Materials Project, space group P-62m), 33% HfNi₃ (space group P6_3/mmc) and 17% NiAl (from the Materials Project, space group Pm-3m), by atoms. In PET-OMat, it is 50% HfNiAl (structure by analogy, space group P-62c), 33% HfNi₃ (space group P6_3/mmc) and 17% NiAl (from the Materials Project, space group Pm-3m), by atoms. In MACE-MPA-0, it is 69% Hf₃Ni₆Al₂ (from Alexandria, space group Im-3m), 19% HfNiAl (structure by analogy, space group P-62c) and 12% NiAl (from the Materials Project, space group Pm-3m), by atoms. In PET-MAD, it is 50% HfNiAl (structure by analogy, space group P-62c), 33% HfNi₃ (from the Materials Project, space group R-3m) and 17% NiAl (from the Materials Project, space group Pm-3m), by atoms. In each potential, the formula's lowest other listed structure is Ni₂HfAl (from Alexandria, space group P6_3/mmc).", "Relaxing the crystal took 2 steps in PET-OMATPES (from PET-OMat's result), 2 steps in PET-OMat and 3 steps in MACE-MPA-0."]}, "run_times": {"this_calculation": ["The learned potentials MACE-MPA-0, PET-MAD, PET-OMat and PET-OMATPES, relaxation in each, 21 runs: from 16 s (1 atom) to 50 s (29 atoms) on 4 vCPUs, summing to 11 min."]}}